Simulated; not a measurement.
{"formula": "YNi(SO4)(OH)3", "space_group": "Pnma", "property": "orbital make-up of the electronic states", "method": {"name": "r²SCAN+U (U = 2.4 eV on Ni), with Löwdin's projections of the states", "program": "our DFT code", "known_error": "In our tests on eleven compounds of Cr to Ni, VASP's U, which acts on other orbitals than our DFT code's, gave the d states 1 to 9 points more of the valence edge, in one made the lowest empty state another band's, and moved the d states' centre up by up to 0.4 eV and the anion's p down by up to 0.6 in the five where those were compared, while another choice of orbitals often changes a share by 10 to 60% of itself."}, "notes": ["Our DFT code projects the states on free atoms' orbitals, made orthogonal by Löwdin's method, and our own script averages over energy, so counts and shares are approximate.", "A shell's centre is the mean energy of the middle 80% of its filled states, over all its element's atoms, and its marks are the means around their 10% and 90% points. Its count includes its share of the bonds, so a formally empty shell has one too.", "What a shell has below the lowest energy that is counted, as in the 2s bands of N, O and F, is left out, so its count can be short.", "Energies are from the valence-band top, and states are counted down to −12 eV. A shell may have gaps between its marks, so its centre is a mean and needn't be a level. Weight in a distant band can pull a mark far out, and the centre too.", "The U lowers the filled states of the shell that it acts on and raises the empty ones, so these figures depend on its size.", "The shares of the highest filled and the lowest empty state are means over any states that are degenerate with them. Those within 0.3 eV can differ, since a flatter band nearby can outweigh that state.", "The rest of the states lies in shells that aren't named, such as most elements' outer s, or in no orbital, as between the atoms. Most metals' empty p shells aren't projected on, so their neighbours' counts and shares take in part of that weight.", "The d shell of Y is wide enough to take in part of the neighbours' states, so its weight in the filled states can be too high.", "The remaining notes are on the crystal's structure and ground state.", "In our tests on oxides of divalent Mn or Ni, the gap in r²SCAN with a U was mostly too narrow, by up to 1.8 eV.", "r²SCAN+U can choose the wrong magnetic order, or give one to a crystal that really has none."], "values": {"filled_shells": {"Y 4d": {"electrons_per_atom": 1.1, "centre_eV": -3.95, "lower_mark_eV": -7.7, "upper_mark_eV": -1.6}, "Ni 3d": {"electrons_per_atom": 8.2, "centre_eV": -2.22, "lower_mark_eV": -5.0, "upper_mark_eV": -0.7}, "H 1s": {"electrons_per_atom": 0.3, "centre_eV": -6.11, "lower_mark_eV": -7.4, "upper_mark_eV": -4.4}, "S 3p": {"electrons_per_atom": 1.2, "centre_eV": -7.18, "lower_mark_eV": -7.8, "upper_mark_eV": -4.2}, "O 2p": {"electrons_per_atom": 5.0, "centre_eV": -3.62, "lower_mark_eV": -7.3, "upper_mark_eV": -1.3}}, "shares_within_0.3_eV_of_the_valence_band_top_percent": {"O 2p": 60, "Ni 3d": 35, "Y 4d": 2, "the rest": 4}, "shares_within_0.3_eV_of_the_conduction_band_bottom_percent": {"Ni 3d": 85, "O 2p": 7, "Y 4d": 2, "S 3p": 1, "the rest": 5}, "shares_of_the_highest_filled_state_percent": {"O 2p": 57, "Ni 3d": 39, "Y 4d": 1, "the rest": 4}, "shares_of_the_lowest_empty_state_percent": {"Ni 3d": 85, "O 2p": 7, "Y 4d": 2, "S 3p": 1, "the rest": 5}}, "structure": {"cell": {"a": 6.965, "b": 7.249, "c": 10.301}, "sites": [["Y", "4c", 0.2395, 0.25, 0.1977], ["Ni", "4a", 0, 0, 0], ["H", "4c", 0.23, 0.25, 0.9264], ["H", "8d", 0.0235, 0.0485, 0.7622], ["S", "4c", 0.1205, 0.25, 0.5542], ["O", "4c", 0.0517, 0.25, 0.4171], ["O", "4c", 0.1268, 0.25, 0.9901], ["O", "4c", 0.4602, 0.25, 0.853], ["O", "8d", 0.0467, 0.5665, 0.8081], ["O", "8d", 0.2372, 0.082, 0.576]], "relaxed_in": "r²SCAN+U (U = 2.4 eV on Ni)", "starting_structure": "a measured one from the Crystallography Open Database"}, "ground_state": {"method": "r²SCAN+U", "program": "our DFT code", "energy_above_hull_meV_per_atom": 0, "magnetic_order": "antiferromagnetic"}, "run_times": {"this_property": ["Our DFT code, r²SCAN+U single point with density of states (52 atoms, 48 k-points, 384-point k-mesh for the density of states, spin-polarised): 4.5 min on 16 vCPUs (AMD EPYC)."]}}